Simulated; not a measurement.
{"material": "A monolayer of GeSe, of SnS's type, at −4% biaxial strain", "series": ["A monolayer of GeSe: the biaxial strain changes"], "method": "Plane-wave PAW DFT in VASP, with static nuclei and a dipole correction, for a free-standing layer. It's relaxed in r²SCAN+rVV10 at 600 eV and 10×10 k-points, and everything is relaxed again in each of r²SCAN, PBEsol and LDA. The strain is from each method's own relaxed lattice (positive is tensile), and is held. No larger cell was tried, so an antipolar or other form could lie lower. HSE06 gives single points on the r²SCAN+rVV10 structures, at 350 eV and 8×8 k-points. Levels are generalised Kohn–Sham ones, on the mesh and the lines of symmetry, or for HSE06 on its mesh and at the main method's edges and valleys. Spin–orbit coupling is left out unless it's named, and starts with spin were tried in r²SCAN+rVV10. The layer's type of structure is assumed, and it may never have been made in that form. The polar form is tested by shaking it and relaxing it again without symmetry, in one cell. A reversal is the same in every cell, on the polar form's lattice. Its path is a climbing-image elastic band without symmetry, by way of the lowest of several forms that lie midway between the polarities. Any other of those that lies under that band's top gets a band too, and the lowest top, to within 1%, is the barrier. It's tested for a lower way beside it, by its curvatures or, if it's a midway form, by a shake. HSE06's barrier is only the highest of its energies at the summits and wells of r²SCAN+rVV10's path, and not its own saddle's. Real layers switch by nuclei and moving walls, so the barrier gives no coercive field or Curie temperature. The FFT grids are set by hand, so that compared runs share them, and VASP warns wherever one is under its accurate size.", "definitions": "The layer has two puckered planes, in a rectangular cell of 4 atoms. Its polar shift is the metals' along x (armchair), against the chalcogens that they face across the layer. The polarisation is the dipole per area, from Berry phases on the straight way from no shift, and the effective charge is a metal's share of that dipole over the shift. The barrier is the top of the path over the polar form, with that form's lattice held.", "known_errors": ["Against measurements, r²SCAN+rVV10's mean absolute error, as a share of their mean, is 0.4% for lattice constants (16 values; 8% in changes between like cases, with 15 of 16 the right way; mark met); 21% for polar displacements in the types of NbOI₂ and CuInP₂S₆ (8 values, mostly too low; 33% in changes between like cases, with 5 of 5 the right way; mark missed); 5% for the metals' pairing in NbOI₂'s type (3 values, mostly too high; 16% in changes between like cases, with 3 of 3 the right way; mark met); and it's right on whether one cell is polar, antipolar or centred for 17 of 17 compounds (mark met). The marks are our own, and were set beforehand. Nearly all those measurements are of bulk crystals, and some at room temperature. They don't include the lattices of SnS, SnSe, GeS or GeSe, on which the methods differ far more.", "Polarisations and barriers weren't checked against measurements. In an early sample of these monolayers, r²SCAN+rVV10's barriers differ from the RPA's by 4.6% (4 cases, mostly above, and 8% at worst). A barrier depends steeply on the lattice. Repeats with other shakes and four times the search found no lower form, and moved the relaxed barriers by up to 0.2 meV a cell in SnS, GeSe and In₂Se₃, and 2.5 meV (0.9%) in CuInP₂S₆.", "In an early sample, Quantum ESPRESSO differs from VASP by 0.1% (2 cases, mostly below, and 0.8% at worst) in the polarisation, and 3.0% (2 cases, and 47% at worst) in the barrier. Each such percentage is the sum of the differences' sizes over the sum of the values'. A later case can differ by more than the sample's worst.", "Band edges and gaps weren't checked against measurements. These methods' gaps, HSE06's included, are usually under a free layer's quasiparticle gap."], "doubts": ["Some of these results are doubtful; see the notes after them."], "verdict": {"r²SCAN+rVV10": "The polar form is a local minimum.", "r²SCAN": "The polar form is a local minimum.", "methods_agree_on_whether_it_has_a_stable_polar_form": "too close to tell in some", "lower_forms": "Another form, listed below or met on the path of reversal, lies under it by at least 125 meV a cell in r²SCAN+rVV10 and 75 meV a cell in r²SCAN."}, "form_relaxed_from_a_polar_start": {"r²SCAN+rVV10": {"lattice_A": [4.431, 3.621], "thickness_A": 2.57, "polar_shift_A": 0.462}, "r²SCAN": {"lattice_A": [4.563, 3.603], "thickness_A": 2.6, "polar_shift_A": 0.529}, "r²SCAN+rVV10_bonds_A": ["Ge: 2 Se at 2.52, 1 Se at 2.54, 2 Se at 3.23"], "tension_along_x_and_y_N_per_m": {"r²SCAN+rVV10": [-2.04, -3.54], "r²SCAN": [-1.81, -3.29]}, "polarisation_pC_per_m": {"r²SCAN+rVV10": 517.0, "r²SCAN": 539.0, "HSE06": 510.0}, "effective_charge_e": {"r²SCAN+rVV10": 5.6, "r²SCAN": 5.2, "HSE06": 5.5}, "gap_eV": {"r²SCAN+rVV10": 0.824, "r²SCAN": 1.104, "HSE06": 1.068}, "valence_and_conduction_edges_against_the_vacuum_above_eV": {"r²SCAN+rVV10": [-4.33, -3.506], "r²SCAN": [-4.586, -3.482], "HSE06": [-4.432, -3.364]}, "their_places": {"r²SCAN+rVV10": ["0.80 of the way from Γ to X", "0.80 of the way from Γ to Y"], "HSE06": ["0.80 of the way from Γ to X", "0.82 of the way from Γ to Y"]}}, "other_forms'_energies_on_that_lattice_meV_per_cell": {"with no polar shift": {"r²SCAN+rVV10": 346.89, "r²SCAN": 510.74, "HSE06": 334.78}, "with the shift turned along y": {"r²SCAN+rVV10": "relaxes to no shift", "r²SCAN": "relaxes to no shift"}, "with the cell's two metals shifted opposite ways": {"r²SCAN+rVV10": 215.08, "r²SCAN": 236.95}, "relaxed from a start with the two planes slid opposite ways, and the metals close together between the chalcogens": {"r²SCAN+rVV10": -124.65, "r²SCAN": -74.69}}, "reversal_with_the_lattice_held": {"barrier_meV_per_cell": {"r²SCAN+rVV10": 276.05, "r²SCAN": 381.56, "HSE06": 263.52}, "methods_agree_that_the_top_is_above_the_polar_form": "yes", "route": {"r²SCAN+rVV10": "By the form with the cell's two metals shifted opposite ways, with a top on each side of that.", "r²SCAN": "By the form with the cell's two metals shifted opposite ways, with a top on each side of that."}, "r²SCAN+rVV10_path": {"note": "The second half is the first one's image.", "distance_over_all_atoms_A": [0.0, 0.14, 0.32, 0.49, 0.65, 0.86], "energy_meV_per_cell": [0.0, 30.7, 188.1, 276.1, 235.1, 215.1], "polar_shift_A": [0.46, 0.4, 0.27, 0.14, 0.03, 0.0], "bonds_at_the_top_A": ["Ge: 1 Se at 2.49, 1 Se at 2.79, 1 Se at 2.80, 1 Se at 2.93, 1 Se at 2.94", "Ge: 1 Se at 2.51, 2 Se at 2.59, 1 Se at 3.15, 1 Se at 3.16"], "largest_force_left_at_the_top_eV_per_A": 0.016}}, "r²SCAN+rVV10_structure_relaxed_from_a_polar_start": {"cell_A": [[4.4311, 0.0, 0.0], [0.0, 3.6214, 0.0], [0.0, 0.0, 17.0]], "fractional_positions": {"Ge": "0.0976 0.0000 0.5755; 0.5976 0.5000 0.4245", "Se": "0.4933 0.5000 0.5713; 0.9933 0.0000 0.4287"}}, "notes_on_the_results": {"doubts": ["In PBEsol and LDA the polar well is so shallow that twice as many k-points along each side change its depth by over a third. So no structure, polarisation, energies or bands are given in PBEsol and LDA.", "In r²SCAN+rVV10 and r²SCAN the Berry phase can't be followed from no shift, as when the gap closes on the way. A polarisation is then given only if its last points are smooth, on the smallest branch that points the way in which it grows.", "In r²SCAN+rVV10 and r²SCAN the gap closes with no polar shift or at the top, so those energies depend more on the k-mesh."]}, "run_times": ["r²SCAN+rVV10 relaxation in VASP (4 atoms): 1,174 s on 32 vCPUs (Intel Xeon).", "r²SCAN+rVV10 relaxation in VASP, 8 runs (4 atoms): 215 to 777 s each on 16 vCPUs (AMD EPYC, Intel Xeon).", "r²SCAN+rVV10 single point and bands in VASP (4 atoms): 173 s on 32 vCPUs (AMD EPYC).", "r²SCAN+rVV10 elastic band in VASP (4 atoms): 1,165 s on 32 vCPUs (Intel Xeon).", "r²SCAN+rVV10 Berry phases in VASP (4 atoms): 456 s on 32 vCPUs (Intel Xeon).", "r²SCAN relaxation in VASP, 8 runs (4 atoms): 248 to 753 s each on 16 vCPUs (AMD EPYC, Intel Xeon).", "r²SCAN single point and bands in VASP (4 atoms): 158 s on 32 vCPUs (AMD EPYC).", "r²SCAN elastic band in VASP (4 atoms): 1,914 s on 32 vCPUs (AMD EPYC).", "r²SCAN Berry phases in VASP (4 atoms): 399 s on 32 vCPUs (Intel Xeon).", "PBEsol relaxation in VASP, 6 runs (4 atoms): 97 to 438 s each on 8 vCPUs (AMD EPYC, Intel Xeon).", "PBEsol single point and bands in VASP (4 atoms): 89 s on 16 vCPUs (AMD EPYC).", "PBEsol single point and bands with spin–orbit coupling in VASP (4 atoms): 311 s on 32 vCPUs (AMD EPYC).", "PBEsol relaxation in VASP, 2 runs (4 atoms): 203 to 410 s each on 16 vCPUs (Intel Xeon).", "PBEsol elastic band in VASP (4 atoms): 535 s on 32 vCPUs (AMD EPYC).", "PBEsol Berry phases in VASP (4 atoms): 323 s on 16 vCPUs (AMD EPYC).", "PBEsol single points in VASP, 5 runs (4 atoms): 62 to 88 s each on 16 vCPUs (AMD EPYC, Intel Xeon).", "PBEsol single points in VASP, 5 runs (4 atoms): 75 to 118 s each on 32 vCPUs (AMD EPYC, Intel Xeon).", "LDA relaxation in VASP, 6 runs (4 atoms): 101 to 392 s each on 8 vCPUs (AMD EPYC, Intel Xeon).", "LDA single point and bands in VASP (4 atoms): 635 s on 16 vCPUs (AMD EPYC).", "LDA relaxation in VASP, 2 runs (4 atoms): 234 to 495 s each on 16 vCPUs (AMD EPYC).", "LDA elastic band in VASP (4 atoms): 761 s on 32 vCPUs (AMD EPYC).", "LDA Berry phases in VASP (4 atoms): 213 s on 16 vCPUs (AMD EPYC).", "LDA single points in VASP, 5 runs (4 atoms): 66 to 118 s each on 16 vCPUs (Intel Xeon).", "LDA single points in VASP, 5 runs (4 atoms): 70 to 80 s each on 32 vCPUs (AMD EPYC, Intel Xeon).", "HSE06 single point in VASP, 4 runs (4 atoms): 537 to 968 s each on 32 vCPUs (AMD EPYC).", "r²SCAN+rVV10 single points with spin in VASP, 2 runs (4 atoms): 422 to 561 s each on 16 vCPUs (AMD EPYC).", "HSE06 Berry phases in VASP (4 atoms): 718 s on 16 vCPUs (AMD EPYC)."]}